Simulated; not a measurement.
{"formula": "AgCu3Mn4O12", "space_group": "Im-3", "property": "magnetic ordering temperature, exchange couplings and magnons", "method": {"name": "r²SCAN linear response, with a classical Monte Carlo", "program": "The DFT code and UppASD 6.0.2"}, "notes": ["These values belong to the calculated collinear order, which may well not be the real one, and another order would have others.", "The spins are turned slightly, with all the electrons free to relax, and the energy is mapped on E = −Σ J e·e over pairs of unit vectors, so a positive J favours parallel spins.", "The response leaves out the U with which the crystal was relaxed.", "The model leaves out anisotropy, which can hold a collinear order against a small gain.", "The Curie–Weiss temperature is much rougher than an ordering temperature, and can have the wrong sign where couplings compete.", "A coupling's neighbours are the number of such pairs that an atom of its first site has, on average.", "The remaining notes are on the crystal's structure and ground state.", "r²SCAN+U can choose the wrong magnetic order, or give one to a crystal that really has none."], "caution": "Some of these results are doubtful; see the notes after them.", "values": {"curie_temperature_K": null, "mean_field_temperature_K": null, "curie_weiss_temperature_K": -80, "model_keeps_the_order": false, "magnon_bandwidth_meV": null, "mean_spins_with_what_they_induce_μB": {"Mn": 2.29}, "chief_couplings": [{"pair": "Mn–Mn", "distance_Å": 3.6, "neighbours": 6, "J_meV": -8.1}, {"pair": "Mn–Mn", "distance_Å": 5.1, "neighbours": 6, "J_meV": 2.8}, {"pair": "Mn–Mn", "distance_Å": 5.1, "neighbours": 6, "J_meV": -0.7}, {"pair": "Mn–Mn", "distance_Å": 6.24, "neighbours": 2, "J_meV": -4.0}, {"pair": "Mn–Mn", "distance_Å": 6.24, "neighbours": 6, "J_meV": 2.4}, {"pair": "Mn–Mn", "distance_Å": 8.06, "neighbours": 12, "J_meV": 0.35}, {"pair": "Mn–Mn", "distance_Å": 8.06, "neighbours": 12, "J_meV": 0.23}, {"pair": "Mn–Mn", "distance_Å": 8.83, "neighbours": 12, "J_meV": 0.23}, {"pair": "Mn–Mn", "distance_Å": 8.83, "neighbours": 12, "J_meV": 0.08}]}, "structure": {"cell": {"a": 7.208}, "sites": [["Ag", "2a", 0, 0, 0], ["Cu", "6b", 0, 0.5, 0.5], ["Mn", "8c", 0.25, 0.25, 0.25], ["O", "24g", 0, 0.186, 0.3059]], "relaxed_in": "r²SCAN+U (U = 3 eV on Cu and 1.7 eV on Mn)", "starting_structure": "a calculated one from the Alexandria database"}, "ground_state": {"method": "r²SCAN+U", "program": "dft", "energy_above_hull_meV_per_atom": 62, "magnetic_order": "ferrimagnetic"}, "notes_on_the_results": {"notes": ["An oxide or a halide without a gap is often a false metal, whose couplings can be far from the real crystal's.", "In this calculation it is a metal. The moment on Cu (0.48 μB) counts as induced, and not as a spin. Induced moments are by Hirshfeld's partitioning.", "All of one atom's couplings add up to: Mn −20.7 meV. The model fades them out between 12 and 24 Å, and each sum is of the faded ones, though the chief couplings are given whole.", "Cooled in UppASD, the model ends in another collinear order, 34 meV per spin below this order. In that state the Mn–Mn pairs at 3.60 Å that are parallel in this order have a mean cosine of −1.00, and the Mn–Mn pairs at 6.24 Å that are parallel in this order have a mean cosine of −1.00.", "In a classical Monte Carlo (UppASD) the cooled state orders at 116 K, against 186 K in mean field. Since that state isn't the collinear order that was calculated, neither of its temperatures is given as a value. Couplings from small turns may not hold so far from the calculated order, so they suggest only that turning some spins would lower it.", "The response is on a k-mesh of 512 points, with a smearing of 0.1 eV.", "A metal's distant couplings converge slowly. In our test on 142 metals of up to 16 atoms, by the force theorem, a k-mesh 1.5 times as fine, with the couplings faded out by 36 Å, changed the mean-field temperature by a median 1%. It changed those stiffnesses and magnon speeds that we would give as values by a median 3%, and one in ten by over 14%, and it reversed the order's stability against small turns in 9 of the metals.", "The remaining notes are on the crystal's structure and ground state.", "The ground state's Fermi level lies about 0.2 eV below a gap of about 0.3 eV, with 1 hole between them for every 20 atoms.", "The crystal comes out as a metal with its U, which suits insulators: a U favours moments, and an order of charges or orbitals that would open a gap can be missed."]}, "run_times": {"this_property": ["r²SCAN single point (20 atoms, 5×5×5 k-mesh, spin-polarised, light settings): 22 s on 4 vCPUs (AMD EPYC).", "r²SCAN single point with exchange couplings (20 atoms, 8×8×8 k-mesh, spin-polarised): 17 min on 8 vCPUs (Intel Xeon).", "UppASD, classical Heisenberg Monte Carlo temperature scan with the model's ground state (4 spins and 2,472 couplings per cell, supercells of some thousands of spins): 7.8 min on 2 vCPUs (AMD EPYC).", "Together these used 2.5 vCPU-hours."]}}